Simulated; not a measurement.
{"formula": "C10H4CuN5O2", "space_group": "P-1", "property": "orbital make-up of the electronic states", "method": {"name": "r²SCAN+rVV10, with Löwdin's projections of the states", "program": "our DFT code", "known_error": "In our tests on 61 crystals, our DFT code and VASP agreed within 0.05 eV on a centre and 1 point on a share nine times in ten, but another choice of orbitals often changes a share by 10 to 60% of itself, and typically moves a centre by 0.1 eV, or by 0.3 for an early metal's d and 0.7 for a metal's p."}, "notes": ["Our DFT code projects the states on free atoms' orbitals, made orthogonal by Löwdin's method, and our own script averages over energy, so counts and shares are approximate.", "A shell's centre is the mean energy of the middle 80% of its filled states, over all its element's atoms, and its marks are the means around their 10% and 90% points. Its count includes its share of the bonds, so a formally empty shell has one too.", "Energies are from the valence-band top, and states are counted down to −12 eV. A shell may have gaps between its marks, so its centre is a mean and needn't be a level. Weight in a distant band can pull a mark far out, and the centre too.", "The shares of the highest filled and the lowest empty state are means over any states that are degenerate with them. Those within 0.3 eV can differ, since a flatter band nearby can outweigh that state.", "The rest of the states lies in shells that aren't named, such as most elements' outer s, or in no orbital, as between the atoms. Most metals' empty p shells aren't projected on, so their neighbours' counts and shares take in part of that weight.", "The remaining notes are on the crystal's structure and ground state.", "r²SCAN+rVV10 puts Cu's and Ag's filled d levels too high, so such a compound's gap is typically 0.6 to 1.1 eV too narrow, and can close."], "caution": "Some of these results are doubtful; see the notes after them.", "values": {"filled_shells": {"Cu 3d": {"electrons_per_atom": 9.6, "centre_eV": -1.07, "lower_mark_eV": -4.2, "upper_mark_eV": -0.4}, "C 2p": {"electrons_per_atom": 2.3, "centre_eV": -6.25, "lower_mark_eV": -10.1, "upper_mark_eV": -2.6}, "O 2p": {"electrons_per_atom": 4.6, "centre_eV": -4.64, "lower_mark_eV": -8.0, "upper_mark_eV": -2.1}, "N 2p": {"electrons_per_atom": 3.6, "centre_eV": -5.4, "lower_mark_eV": -8.6, "upper_mark_eV": -2.5}, "H 1s": {"electrons_per_atom": 0.6, "centre_eV": -6.62, "lower_mark_eV": -9.0, "upper_mark_eV": -3.8}}, "shares_within_0.3_eV_of_the_valence_band_top_percent": {"Cu 3d": 59, "C 2p": 19, "N 2p": 14, "O 2p": 2, "the rest": 6}, "shares_within_0.3_eV_of_the_conduction_band_bottom_percent": {"C 2p": 58, "O 2p": 21, "N 2p": 16, "Cu 3d": 3, "the rest": 3}, "shares_of_the_highest_filled_state_percent": {"Cu 3d": 56, "C 2p": 20, "N 2p": 16, "O 2p": 2, "the rest": 6}, "shares_of_the_lowest_empty_state_percent": {"C 2p": 57, "O 2p": 20, "N 2p": 18, "Cu 3d": 2, "the rest": 3}}, "structure": {"cell": {"a": 7.241, "b": 8.039, "c": 8.977, "alpha": 86.83, "beta": 74.94, "gamma": 90.03}, "sites": [["Cu", "2i", 0.1663, 0.1861, 0.1487], ["C", "2i", 0.1428, 0.3293, 0.5976], ["C", "2i", 0.2115, 0.8145, 0.596], ["C", "2i", 0.2369, 0.1625, 0.8066], ["C", "2i", 0.2689, 0.5571, 0.051], ["C", "2i", 0.2814, 0.2294, 0.6554], ["C", "2i", 0.2911, 0.7319, 0.0071], ["C", "2i", 0.3397, 0.9474, 0.3489], ["C", "2i", 0.3687, 0.8344, 0.4652], ["C", "2i", 0.4278, 0.3593, 0.4157], ["C", "2i", 0.4553, 0.2404, 0.5438], ["O", "2i", 0.0271, 0.6527, 0.3409], ["O", "2i", 0.4493, 0.5893, 0.6968], ["N", "2i", 0.0757, 0.8124, 0.699], ["N", "2i", 0.194, 0.1191, 0.9371], ["N", "2i", 0.239, 0.4026, 0.4553], ["N", "2i", 0.2476, 0.418, 0.0906], ["N", "2i", 0.3085, 0.0442, 0.2578], ["H", "2i", 0.1755, 0.4871, 0.3951], ["H", "2i", 0.2119, 0.8016, 0.1034], ["H", "2i", 0.2348, 0.7591, 0.9071], ["H", "2i", 0.4423, 0.7677, -0.0233]], "relaxed_in": "r²SCAN+rVV10", "starting_structure": "a measured one from the Crystallography Open Database"}, "ground_state": {"method": "r²SCAN+rVV10", "program": "our DFT code", "energy_above_hull_meV_per_atom": 298, "magnetic_order": "none"}, "notes_on_the_results": {"notes": ["What a shell has below the lowest energy that is counted, as in the 2s bands of N, O and F, is left out, so its count can be short. That limit may run through a band here, so the marks and centres of C 2p may depend on it.", "The remaining notes are on the crystal's structure and ground state.", "Its volume ends 6% smaller than in the measured structure from which it began. The calculation leaves out thermal and zero-point expansion."]}, "run_times": {"this_property": ["Our DFT code, r²SCAN+rVV10 single point with density of states (44 atoms, 36 k-points, 392-point k-mesh for the density of states): 2.1 min on 16 vCPUs (AMD EPYC)."]}}